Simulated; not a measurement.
{"formula": "InSb", "space_group": "F-43m", "property": "point defect", "of": {"defect": "Sb on In's site"}, "method": {"name": "r²SCAN+rVV10 supercell at one k-point, searched from several starting structures in PBEsol, corrected for its size, and set against HSE06's band edges, with the energies of the states that are stable or nearly so from a larger supercell of 128 atoms", "program": "VASP 6.6.1, with our DFT code for the band edges and the permittivity, and pydefect 0.10.1 for the correction", "known_error": "This sort of defect wasn't checked systematically, but donors' levels deeper than 0.1 eV were 0.4 eV from measured ones on average, and anion vacancies' 0.6 eV; formation energies were 0.5 eV off for Schottky and Frenkel pairs, nearly all in halides, and a like calculation of neutral oxygen vacancies was 0.8 eV off; those tests had no larger supercell."}, "notes": ["Charges from +2 to −4 were calculated, in a supercell of 54 atoms whose images lie 13.8 Å apart. There, at one mean-value k-point, away from Γ, VASP relaxed 24 defect structures with PBEsol, and then, with r²SCAN+rVV10, the best at each charge that the defect held. A relaxation stops, often at its first step in the second functional, once it is predicted to gain under 4 meV more in the first or 8 meV in the second, and that gain is counted. One that runs out of steps may have up to 50 meV left. The size correction (after Kumagai and Oba) uses a static permittivity of 16.0, from our DFT code's perturbation theory with r²SCAN. That functional gives this crystal a direct gap of only 0.12 eV, so the permittivity is a rough one, from a coarse k-mesh that avoids the points of high symmetry.", "Only the nearest neighbours are listed, so longer bonds may be left out.", "The remaining notes are on the crystal's structure and ground state.", "With spin–orbit coupling a gap in r²SCAN+rVV10 is usually too narrow, so it needn't be nearer the real one than the gap without."], "caution": "Some of these results are doubtful; see the notes after them.", "structure": {"cell": {"a": 6.521}, "sites": [["In", "4a", 0, 0, 0], ["Sb", "4c", 0.25, 0.25, 0.25]], "relaxed_in": "r²SCAN+rVV10", "starting_structure": "a measured one from the Crystallography Open Database"}, "values": {"host_band_gap_eV": 0.36, "stable_charges": [2, 1, 0], "further_charges_may_be_stable": true, "transition_levels": [{"charges": "+2/+1", "above_valence_band_eV": 0.15, "below_conduction_band_eV": 0.21}, {"charges": "+1/0", "above_valence_band_eV": null, "below_conduction_band_eV": null}], "formation_energy_with_fermi_level_at_valence_band_top_eV": {"+2": 0.72, "+1": 0.88, "0": null}, "formation_energy_with_fermi_level_in_mid_gap_eV": 1.06, "growth_for_these_energies": {"favours_the_defect": "most", "chemical_potentials_from_elements_at_0_K_eV": {"Sb": 0.0, "In": -0.4}, "in_equilibrium_with": ["elemental Sb"]}, "opposite_growth": {"chemical_potentials_from_elements_at_0_K_eV": {"Sb": -0.4, "In": 0.0}, "in_equilibrium_with": ["elemental In"], "adds_to_formation_energy_eV": 0.8}, "unpaired_electrons": {"+2": 0, "+1": 1}, "capture_of_a_carrier": {"charge_before": 2, "captures": "electron", "zero_phonon_line_eV": 0.21, "relaxation_energy_eV": 0.12, "mean_phonon_energy_meV": 16, "huang_rhys_factor": 7.7, "classical_barrier_to_nonradiative_capture_eV": 0.01, "emission_peak_if_radiative_eV": null, "emission_width_at_300_K_eV": null}}, "ground_state": {"method": "r²SCAN+rVV10", "program": "our DFT code", "energy_above_hull_meV_per_atom": 0, "magnetic_order": "none"}, "notes_on_the_results": {"notes": ["Aligned by the mean electrostatic potential, HSE06's valence-band top lies 0.13 eV below r²SCAN+rVV10's, and its conduction-band bottom 0.13 eV above r²SCAN+rVV10's, whose gap is 0.11 eV with the supercell's settings. Spin–orbit coupling is left out, and may narrow that gap by up to a few tenths of an eV. Unless it is said below, a deep level stays put while those edges move, so its depth changes by that edge's shift.", "With r²SCAN+rVV10, VASP also relaxed the states that are stable or nearly so in a larger supercell, of 128 atoms whose images lie 18.4 Å apart, and corrected them likewise. That changed their energies by −0.03 eV at +2, +0.02 eV at +1 and +0.09 eV at 0. The results include those changes, while the structures, the relaxation that follows a capture and any other state's energy are the first cell's. Counting from the valence-band top, the first cell alone gave (+2/+1) at 0.10 eV; (+1/0) not settled.", "The level (+1/0) isn't given: a further electron may well be held like the one before it, but this method can't show how deeply. It isn't known whether the defect can turn negative.", "At a charge of +2, it has 4 Sb at 2.88 Å, where In had 4 Sb at 2.82 Å. At a charge of +1, with one unpaired electron and 76% of the atoms' spin on five Sb, it has 4 Sb at 2.89 to 2.92 Å, where In had 4 Sb at 2.82 Å.", "At a charge of +2 the defect can capture an electron from the conduction-band bottom, which frees 0.21 eV. The atoms then move, by 2.5 amu^½ Å in mass-weighted distance, and give 0.12 eV to phonons, so the emission peaks at 0.09 eV. By the forces that set off that motion, the phonons' mean energy is 16 meV, and so the Huang–Rhys factor is 7.7. That makes the band 0.10 eV wide at half its height in the cold, and 0.19 eV at 300 K. The two states' parabolas cross 0.01 eV up, which is the classical barrier to capture without light. Any error in HSE06's gap passes into these energies. Stiff modes rule the phonons' mean energy, so the Huang–Rhys factor is a lower bound. By these energies so much of what the capture frees goes to phonons that it would hardly give light, so its peak and width are only for information. In our tests in GaN, this method's emission peaks were 0.15 to 0.9 eV too low.", "That near the valence-band top, and at so high a charge, (+2/+1) may not lie in the gap at all, given the error of the correction for the cell's size.", "These further numbers aren't settled. By r²SCAN+rVV10's own states, at +2, +1, 0, −1, −2, −3 and −4, (+1/0) lies 0.15 eV inside the conduction band. At a charge of +1 the search for a trapped electron found one that is bound by 0.29 eV, but only 19% of it lies on its leading atom.", "These numbers aren't settled, and are only for information. With the Fermi level at the valence-band top, the formation energy came out at 1.24 eV or less at a charge of 0. A bound isn't a run's energy, but that of the next charge with a weakly bound carrier added.", "With the Fermi level at the valence-band top, the formation energy is 2.38 eV at a charge of −1, 3.84 eV at −2, 5.17 eV at −3 and 6.72 eV at −4. By these runs those charges are never stable, and in a larger cell the defect may not keep them.", "The remaining notes are on the crystal's structure and ground state.", "In r²SCAN+rVV10, a gap as narrow as this crystal's is often half the real one, or less."]}, "run_times": {"this_property": ["Our DFT code, r²SCAN single point, 2 runs (2 atoms): 3 s (8×8×8 k-mesh) and 7 s (5×5×5 k-mesh) on 4 vCPUs (Intel Xeon).", "Our DFT code, r²SCAN single point with band energies, 4 runs (2 atoms, 7×7×7 k-mesh): from 4 s (bands at 4 k-points) to 12 s (bands at 2 k-points) on 4 vCPUs (Intel Xeon), summing to 30 s.", "Our DFT code, HSE06 single point (2 atoms, 6×6×6 k-mesh): 5 s on 16 vCPUs (Intel Xeon).", "Our DFT code, HSE06 single point with band energies, 3 runs (2 atoms, 6×6×6 k-mesh, bands at 2 k-points): 9 to 46 s each on 16 vCPUs (Intel Xeon), summing to 65 s.", "Our DFT code, r²SCAN DFPT permittivity and Born charges with their ground state (2 atoms, 5×5×5 k-mesh): 37 s on 4 vCPUs (Intel Xeon).", "Our DFT code, r²SCAN DFPT Γ-point phonons with their ground state (2 atoms, 5×5×5 k-mesh): 40 s on 4 vCPUs (Intel Xeon).", "pydefect, finite-size charge corrections, 37 runs: 1 to 3 s each on 4 vCPUs (AMD EPYC), summing to 82 s.", "Its runs, timed or not, include those on the perfect crystal, and any on an element, but not those behind its hull of competing phases."]}}